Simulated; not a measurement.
{"formula": "GaIrS", "space_group": "Pmn2_1", "property": "dielectric response", "method": {"name": "r²SCAN perturbation theory, at 0 K", "program": "dft"}, "notes": ["In our tests on crystals that have gaps under 1.5 eV and no Pb or Bi, the electronic permittivity was up to 40% off.", "The indices and the reflectance, at normal incidence, hold well below the gap and above the vibrations, and the polarisability is by Clausius and Mossotti's relation. A single permittivity is a mean over directions, and the single index and the reflectance follow from the mean electronic permittivity. The principal indices are listed lowest first, and the birefringence is their spread.", "Tensors have x along a and y in the plane of a and b, and a Born tensor is that of the atom at its site's listed position, with a row for each direction of the field.", "The listed frequencies are harmonic, at Γ and transverse, with each degenerate set given once. Stability away from Γ wasn't calculated.", "The static permittivity is for a cell that keeps its shape, so it leaves out any part from a piezoelectric strain.", "The values leave out spin–orbit coupling.", "The remaining notes are on the crystal's structure and ground state.", "With spin–orbit coupling a gap in r²SCAN is usually too narrow, so it needn't be nearer the real one than the gap without."], "caution": "Some of these results are doubtful; see the notes after them.", "structure": {"cell": {"a": 2.924, "b": 5.437, "c": 6.151}, "sites": [["Ga", "2a", 0, 0.0778, 0], ["Ir", "2a", 0, 0.2789, 0.3561], ["S", "2a", 0, 0.4225, 0.7376]], "relaxed_in": "r²SCAN", "starting_structure": "a calculated one from the Alexandria database"}, "values": {"static_permittivity": 24.0, "electronic_permittivity": 17.1, "ionic_permittivity": 6.84, "refractive_index": 4.14, "principal_refractive_indices": [3.956, 4.073, 4.374], "birefringence": 0.418, "reflectance_below_the_gap": 0.373, "electronic_polarisability_Å3_per_formula_unit": 9.84, "static_permittivity_tensor": [[25.1, 0, 0], [0, 21.8, 0], [0, 0, 24.9]], "electronic_permittivity_tensor": [[15.7, 0, 0], [0, 16.6, 0], [0, 0, 19.1]], "born_charges_e": [{"site": "Ga", "mean": 2.92, "tensor": [[2.23, 0, 0], [0, 3.41, 0.35], [0, 0.33, 3.11]]}, {"site": "Ir", "mean": -3.66, "tensor": [[-3.86, 0, 0], [0, -3.72, 0], [0, 1.15, -3.39]]}, {"site": "S", "mean": 0.74, "tensor": [[1.63, 0, 0], [0, 0.31, 0.35], [0, 0.01, 0.28]]}], "infrared_active_frequencies_cm-1": [112, 124, 126, 166, 178, 250, 268, 290, 331, 342, 380, 419], "permittivity_that_each_adds": [2.77, 0.74, 0.21, 0.49, 0.78, 0.68, 0.74, 0.01, 0.39, 0.0, 0.01, 0.01], "other_optical_frequencies_cm-1": [97, 112, 326], "highest_polar_longitudinal_frequency_cm-1": 419}, "ground_state": {"method": "r²SCAN", "program": "dft", "energy_above_hull_meV_per_atom": 64, "magnetic_order": "none"}, "notes_on_the_results": {"notes": ["The k-mesh may be coarse for the vibrations. It wasn't refined further, since a small error in their forces would change the static permittivity by under 4%.", "The least direct gap is only 1.08 eV in r²SCAN, whose gaps are usually too narrow, so the electronic permittivity and the figures that grow with it may be too large. In our tests r²SCAN's ε∞ was 7% above measurement in GaAs, but 29% in Cu₂O, whose band edge has d states.", "Of the 6.84 that the ions add to the mean permittivity, 2.77 comes from the vibration at 112 cm⁻¹ (kinetic energy 76% Ga and 22% Ir), 0.78 from that at 178 cm⁻¹ (64% Ga and 32% Ir) and 0.74 from that at 124 cm⁻¹ (59% Ir and 34% Ga). The polar vibrations' mean frequency, weighted by what each adds and taken over inverse squares, is 140 cm⁻¹.", "The lowest optical vibration's kinetic energy is 99% Ga, and the highest one's 91% S.", "The remaining notes are on the crystal's structure and ground state.", "At its size, the gap in r²SCAN is typically 20 to 40% too narrow, by our tests, and can be under half the real one."], "on_the_method": {"known_error": "In our tests against measurements, in r²SCAN, electronic permittivities over 5, in transition metals' compounds, were typically 16% too high (12 crystals), and static ones from 20 to 40 were 16% off (20, mostly measured at room temperature)."}}, "run_times": {"this_property": ["r²SCAN DFPT Γ-point phonons, permittivity and Born charges with their ground state (6 atoms, 240 k-points, further k-points of its own for the field's response): 36 s on 16 vCPUs (Intel Xeon)."]}}